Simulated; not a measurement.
{"formula": "In2Rh2O7", "space_group": "Fd-3m", "property": "electric field gradients and quadrupole couplings", "method": {"name": "r²SCAN", "program": "dft", "known_error": "In our tests on 74 crystals, none a known magnet or with a U, 83 quadrupole couplings lay typically 10% from the measured ones, but small ones can be far off, and in four salts with nearly degenerate d orbitals Fe's Mössbauer splittings were mostly 1.6 to 3 times too large."}, "notes": ["The gradients are for atoms at rest. Vzz is the tensor's principal value of largest size. A coupling is the size of eQVzz/h, for the isotope's tabulated quadrupole moment Q (Stone, IAEA, INDC(NDS)-0833, 2021). A site's number counts its element's sites in the structure's order.", "Spin–orbit coupling is left out, which can move the gradients at and beside In. In our tests it moved some heavy elements' by next to nothing, and Bi's in Bi₂Se₃ by over half.", "The gradients are those of the magnetic state, whose order, uneven filling of the orbitals or slight distortion can give a site a gradient or an asymmetry that the structure's symmetry forbids. Where it makes a site's atoms differ, the largest is given. An NQR line leaves out the hyperfine field of that order, which would split it.", "The remaining notes are on the crystal's structure and ground state.", "Without a U, r²SCAN can turn an insulating oxide or halide with moments into a metal.", "r²SCAN can give a metal moments that are too large, or that the real one lacks, and can choose the wrong order."], "caution": "Some of these results are doubtful; see the notes after them.", "values": {"sites": {"In": {"Vzz_1e21_V_per_m2": -10.6, "asymmetry": 0.0, "Vzz_axis": "along ⟨111⟩ (towards a neighbouring O)", "isotope": "115In", "quadrupole_coupling_size_MHz": 198, "highest_NQR_line_MHz": 33.1}, "Rh": {"Vzz_1e21_V_per_m2": -6.89, "asymmetry": 0.0}, "O1": {"Vzz_1e21_V_per_m2": 0.0}, "O2": {"Vzz_1e21_V_per_m2": 5.44, "asymmetry": 0.78, "isotope": "17O", "quadrupole_coupling_size_MHz": 3.36, "highest_NQR_line_MHz": 0.923}}}, "structure": {"origin_choice": 2, "cell": {"a": 9.948}, "sites": [["In", "16c", 0, 0, 0], ["Rh", "16d", 0.5, 0.5, 0.5], ["O", "8a", 0.125, 0.125, 0.125], ["O", "48f", 0.4125, 0.125, 0.125]], "relaxed_in": "r²SCAN", "starting_structure": "a calculated one from the Alexandria database"}, "ground_state": {"method": "r²SCAN", "program": "dft", "energy_above_hull_meV_per_atom": 41, "magnetic_order": "ferromagnetic"}, "notes_on_the_results": {"notes": ["Among the atoms of In, Vzz lies along 4 different directions.", "By Löwdin's projections, In's p orbital along the axis of Vzz holds 0.39 electrons, and the two across it 0.38 each on average. These counts move charge from anions to cations, so they compare only between sites with like neighbours, and to about 0.03 electron. In our tests an imbalance of under 0.2 electron followed the gradient poorly.", "At Rh and O2, a coarser mesh of k-points may change the gradient by up to a quarter, or by 0.04 × 10²¹ V/m² where it is small.", "The remaining notes are on the crystal's structure and ground state.", "The Rh ions lie on a symmetry axis and, by a rough count from the net moment, may have their d level partly filled. Uniform strains that split it led to no clearly lower state, but no run started from a Jahn–Teller distortion that alternates from ion to ion. So r²SCAN could have missed a gap that needs such a distortion, or an order of the orbitals or charges.", "The ground state leaves out spin–orbit coupling, which is strong on Rh, and can change or remove the moments, and with them the order and any gap."]}, "run_times": {"this_property": ["r²SCAN single point with electric field gradients, 2 runs (22 atoms, spin-polarised): 10 s (7×7×7 k-mesh) and 27 s (9×9×9 k-mesh) on 16 vCPUs (AMD EPYC).", "r²SCAN single point (22 atoms, 8×8×8 k-mesh, spin-polarised): 28 s on 16 vCPUs (AMD EPYC).", "Together these used 17 vCPU-minutes."]}}